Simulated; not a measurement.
{"formula": "CeYZn2As2O2", "space_group": "P4mm", "property": "relaxed structure and formation energy", "method": {"name": "r²SCAN", "program": "dft", "known_error": "On compounds other than oxides and halides in our tests, it missed measured formation enthalpies by 0.06 eV per atom and volumes by 1.6% on average. Its competing phases and elements may have used any of our builds. Put on one zero, their energies agreed within 0.13 meV per atom in nine of ten, but about one magnetic run in fifty ended in another state."}, "notes": ["A learned potential took the relaxation's first steps, and DFT finished it. No distortion of lower symmetry was looked for, except any that an order of spins or orbitals brings, so the crystal may be unstable against one.", "The hull is built from a list of measured and predicted phases of these elements, in the same method. Most of those were relaxed by a learned potential and then loosely by DFT, which in a few left the potential's cell as it was.", "In our tests the cohesive energies of 22 transition metals missed by 0.4 eV per atom on average, and a compound carries its elements' errors in proportion.", "A label such as As1 counts that element's sites, in the structure's order.", "Our list of phases has no other structure of this formula, so none was compared.", "r²SCAN leaves the 4f electron of trivalent Ce at the Fermi level, which can make an insulator a metal. A partly filled 4f shell has several states in r²SCAN, and a calculation can end in one that is up to 0.1 eV per atom above the lowest.", "Beside the open 4f shell of trivalent Ce, Eu or Yb, the gap in r²SCAN usually opens at the 4f levels, and was 4 to 8 times too narrow in our tests on five oxides.", "r²SCAN can choose the wrong magnetic order, or give one to a crystal that really has none.", "The moment on Ce is the spin alone, without the orbital moment, which opposes the spin and is usually larger."], "caution": "Some of these results are doubtful; see the notes after them.", "structure": {"cell": {"a": 3.995, "c": 8.967}, "sites": [["Ce", "1a", 0, 0, 0], ["Y", "1b", 0.5, 0.5, 0.2547], ["Zn", "2c", 0.5, 0, 0.6297], ["As", "1a", 0, 0, 0.4541], ["As", "1b", 0.5, 0.5, 0.8059], ["O", "2c", 0.5, 0, 0.1384]], "relaxed_in": "r²SCAN", "before_relaxation": {"source": "a calculated one from the Open Quantum Materials Database", "space_group": "P4mm", "cell": {"a": 4.028, "c": 8.994}, "sites": [["Ce", "1a", 0, 0, 0], ["Y", "1b", 0.5, 0.5, 0.2576], ["Zn", "2c", 0.5, 0, 0.6329], ["As", "1a", 0, 0, 0.4566], ["As", "1b", 0.5, 0.5, 0.8124], ["O", "2c", 0.5, 0, 0.1433]]}}, "values": {"formation_energy_eV_per_atom": -2.026, "energy_above_hull_meV_per_atom": 6, "cohesive_energy_eV_per_atom": 4.83, "band_gap_eV": 0.15, "gap_is_direct": false, "least_direct_gap_eV": 0.18, "density_g_per_cm3": 6.29, "volume_Å3_per_atom": 17.89, "magnetic_order": "ferromagnetic", "kind_of_order_is_decided_in_this_method": false, "net_moment_μB_per_formula_unit": 1.0, "dimensions_of_bonding": 3, "is_polar": true, "nearest_neighbours_Å": {"Y–O": 2.25, "Ce–O": 2.35, "Zn–As": 2.54}, "neighbours": {"Ce": "4 O at 2.35 Å and 4 As at 3.32 Å [CeO₄As₄ square antiprism; 1 more As at 4.07 Å]", "Y": "4 O at 2.25 Å and 4 As at 3.34 Å", "Zn": "4 As (2 at 2.54 and 2 at 2.55 Å) and 4 Zn at 2.82 Å [ZnAs₄ tetrahedron, angles 103 to 113°]", "As1": "4 Zn at 2.54 Å and 4 Y at 3.34 Å", "As2": "4 Zn at 2.55 Å and 4 Ce at 3.32 Å", "O": "2 Y at 2.25 Å and 2 Ce at 2.35 Å"}, "shortest_distances_of_other_pairs_Å": {"Ce–Y": 3.63, "Ce–Zn": 3.87, "Y–Zn": 3.91, "Ce–Ce": 3.99, "Y–Y": 3.99}, "lowest_mixture_of_other_formulas": [{"formula": "CeZnAsO", "space_group": "P4/nmm", "share_of_atoms": 0.5, "formation_energy_eV_per_atom": -2.029, "structure_is_by_analogy": true}, {"formula": "YZnAsO", "space_group": "P4/nmm", "share_of_atoms": 0.5, "formation_energy_eV_per_atom": -2.036, "structure_is_from": "the Materials Project"}], "energy_above_that_mixture_meV_per_atom": 6}, "notes_on_the_results": {"notes": ["Through its 4 As and 4 O, Ce shares faces with 4 Ce, edges with 4 Y and 4 Zn, and corners with 4 Ce and 8 Zn. Through its 4 As and 4 O, Y shares faces with 4 Y, edges with 4 Ce and 4 Zn, and corners with 4 Y and 8 Zn. Through its 4 As, Zn shares edges with 2 Ce, 2 Y and 4 Zn, and corners with 4 Ce, 4 Y and 4 Zn (Zn–As–Zn 103°).", "The formation energy is relative to fcc Ce, hcp Y (ferromagnetic in r²SCAN, unlike the real metal; the moments lower that metal by about 40 meV per Y atom), hcp Zn, black As (not its usual form) and O₂ molecules.", "The magnetic order is undecided, since the lowest states are too close to rank with confidence.", "In its magnetic order, a distortion shifts atoms by up to 0.03 Å, which is averaged out in the structure that is given. Before that averaging, Ce has 4 O (1 at 2.33, 2 at 2.35 and 1 at 2.37 Å).", "The band gap is indirect, from a point near k = (0.08, 0.07, 0.3) to Γ. At their nearest, the two edges' k-points lie 0.27 Å⁻¹ apart. Both edges of the gap belong to the majority spin. The least direct gap within one spin lies at Γ. Here k is in the reciprocal axes of the conventional cell.", "The search for the ground state has two passes, and its times and messages cover both. That descent is used where it ends clearly lower. The competing phases had no such descent, so a magnetic one may have a lower state too, which would raise the crystal against it.", "The filling of the orbitals can lower the symmetry, and so split sites and k-points that would be equivalent. The space group, polarity and names of k-points here are those of the structure with any slight distortion averaged out. To within 0.01 Å, the relaxed atoms themselves have the space group Pm."]}, "run_times": {"relaxation_and_ground_state": ["The learned potential PET-MAD, first guess at the structure, which DFT may not use (8 atoms): 11 s on 4 vCPUs (AMD EPYC).", "r²SCAN single point, 20 runs (spin-polarised): from 31 s (8 atoms, 64 k-points) to 8.0 min (8 atoms, 320 k-points) on 4 vCPUs (Intel Xeon), summing to 53 min.", "r²SCAN single point, 4 runs (spin-polarised): from 31 s (16 atoms, 128 k-points, light settings) to 91 s (32 atoms, 81 k-points, light settings) on 16 vCPUs (Intel Xeon), summing to 4.0 min.", "r²SCAN relaxation, 2 runs (spin-polarised): 2.6 min (8 atoms, 294 k-points, 7 steps) and 8.3 min (16 atoms, 160 k-points, 2 steps) on 16 vCPUs (Intel Xeon).", "r²SCAN relaxation, 4 runs (8 atoms, spin-polarised): from 5.7 min (294 k-points, 7 steps) to 14 min (320 k-points, 7 steps) on 4 vCPUs (Intel Xeon), summing to 41 min.", "r²SCAN single point (8 atoms, 256 k-points, light settings): 12 s on 4 vCPUs (Intel Xeon).", "r²SCAN search for the lowest filling of the orbitals, 13 runs (spin-polarised): from 59 s (8 atoms, 96 k-points, light settings) to 4.6 min (8 atoms, 320 k-points) on 4 vCPUs (Intel Xeon), summing to 27 min.", "r²SCAN relaxation, 4 runs (8 atoms, spin-polarised): from 4.6 min (320 k-points, 4 steps) to 16 min (294 k-points, 6 steps) on 4 vCPUs (Intel Xeon), summing to 35 min.", "r²SCAN relaxation (16 atoms, 160 k-points, spin-polarised, 2 steps): 2.1 min on 16 vCPUs (Intel Xeon).", "r²SCAN single point (8 atoms, 80 k-points, light settings): 17 s on 4 vCPUs (Intel Xeon).", "r²SCAN single point with band energies, 2 runs (8 atoms, 320 k-points, spin-polarised): 8.7 min (bands at 253 k-points) and 10 min (bands at 22 k-points) on 4 vCPUs (Intel Xeon).", "r²SCAN search for the lowest filling of the orbitals with band energies, 2 runs (8 atoms, 320 k-points, spin-polarised): 4.4 min (bands at 22 k-points) and 5.8 min (bands at 253 k-points) on 4 vCPUs (Intel Xeon).", "Together these used 17 vCPU-hours."]}}